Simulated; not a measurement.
{"material": "amorphous SiO₂/largely crystalline HfO₂ with an oxide layer of 75% Al and 25% B", "family": "dipole layers between amorphous silica and largely crystalline hafnia", "design": {"dopant": "Al", "codopant": "B", "share": 25}, "added_cations_1e14_per_cm2": {"Al": 5.44, "B": 1.81}, "method": "Learned potentials made this structure. NEP89 quenched the two films, and PET-MAD relaxed them, and then, with every mass set to 25 u, melted the middle of the stack at 5000 K, held it at 3200 K for 4.5 ps, cooled it to 1400 K in 9 ps and then to 100 K, and relaxed it. r²SCAN at 500 eV (PAW, Γ point, dipole correction) then relaxed it for up to 12 steps, towards 0.12 eV/Å. Atoms tagged 0 stayed where the potentials put them, and those tagged 2 moved as one body. The undoped stacks' and crystalline oxides' values were calculated beforehand in the DFT code, with the same PAW files. A threshold shift is the vacuum step of a blank, which is the same stack with a layer of HfO₂, less this stack's.", "check_against_measurements": "This method missed its check: for six elements, differences between mean shifts were 0.32 V off, where 0.25 was allowed and predicting no change gives 0.44. That supports a large change's direction, and not its size. The other quantities are unchecked. Measured with Al alone, in other stacks: +40 mV for each 10¹⁴/cm² (Suarez-Segovia et al., IEEE Electron Device Letters), and +0.12 V for 0.56 nm of its oxide (Zheng et al., IEEE Transactions on Electron Devices, 2022). No measured shift was compared for B.", "limits": "There is no silicon channel, gate metal or fixed charge, and the layer was put at the interface by hand. The potentials have no explicit long-range electrostatics. PET-MAD's energies favour large dipoles more than r²SCAN's do, so it probably exaggerates differences between layers. The slab's free faces can set its gap. The melt's height is fixed by an assumed volume for each oxide, which the added thickness mostly repeats.", "note": "This is one small glass. Its step scatters from glass to glass by 0.6 to 1.2 V, depending on the layer, so only the mean of many is a prediction. A state's shares are as the DFT code divides it among the atoms, and another division would give other shares.", "zero_of_the_shifts": "The blank only adds HfO₂ to HfO₂, which should shift nothing, yet its vacuum step lies 0.26 ± 0.05 V from that of the stack with no layer, for an unknown cause. So the zero of these shifts is unsure by about that much, and those from the blank were mostly more negative than the measured ones.", "threshold_shift_of_all_cells_V": {"mean": 0.13, "standard_error": 0.077, "cells": 128, "mean_from_the_stack_with_no_layer": 0.394}, "r2SCAN": {"vacuum_step_hafnia_less_silica_eV": -1.737, "slab_gap_eV": 4.229, "highest_filled_state_shares": {"Si": 0.0, "O": 0.94, "Hf": 0.06, "Al": 0.0, "B": 0.0}, "lowest_empty_state_shares": {"Si": 0.0, "O": 0.4, "Hf": 0.58, "Al": 0.02, "B": 0.01}, "threshold_shift_V": 0.344, "largest_force_left_eV_per_angstrom": 0.661, "dopants": {"Al": {"effective_coordination_number": 4.36, "oxygen_bond_angstrom": 1.804, "share_of_its_oxygens_on_Si": 0.19, "share_of_its_oxygens_on_Hf": 0.73}, "B": {"effective_coordination_number": 2.95, "oxygen_bond_angstrom": 1.365, "share_of_its_oxygens_on_Si": 0.0, "share_of_its_oxygens_on_Hf": 0.5}}, "Si_O_Si_bridges": 48, "oxygens_on_one_Si": 2, "O_O_bonds": 0}, "structure_from_the_learned_potentials": {"cell_angstrom": [10.5, 10.5, 28.0], "elements": "Si O O O O O O O O O Si Si O Si O O O O O Si O O Si Si Si O O Si O O O O O Si Si Si Si O O O Si O Si O O Si O Si O O O O O O O Si Si O O Si O Si Si O O Si O O O O O Si Hf Hf O Hf Hf O O O Hf O Hf O O O O O O O O O O O Hf Hf O O O O O O O O O O O Hf O O O Hf O Hf Hf O Hf O O Hf O Hf Hf O O Hf O O Hf O O Hf Hf O Hf O O O Hf O Hf O O Hf O O Al O Al Al O Al O O Al B B O O O Al O O O", "tags": "01001000000011111010000110011010001111010101011010101011001001100001111011121212221222222221112211222112122112121211121212221112211121211112122111111111111111111111", "positions_angstrom": [[1.001, 0.464, 6.004], [0.948, 9.434, 9.773], [0.733, 9.462, 5.378], [10.414, 1.648, 5.663], [2.86, 9.308, 11.869], [9.079, 9.995, 8.342], [3.467, 5.588, 7.217], [7.79, 6.24, 5.016], [2.524, 7.428, 5.391], [0.857, 7.606, 7.329], [3.625, 1.691, 6.468], [9.263, 5.832, 5.599], [3.788, 1.482, 15.88], [4.443, 9.76, 11.808], [6.843, 1.586, 12.396], [7.78, 3.994, 11.96], [7.181, 6.526, 11.359], [1.061, 4.887, 7.566], [6.801, 4.978, 15.964], [0.24, 6.236, 7.959], [2.949, 3.075, 6.955], [9.174, 3.035, 7.696], [0.988, 7.881, 5.727], [8.161, 5.286, 11.069], [2.08, 4.22, 10.951], [4.939, 6.402, 5.068], [7.831, 2.153, 5.638], [0.539, 1.714, 11.107], [0.21, 6.533, 9.525], [4.55, 7.909, 7.148], [4.664, 2.074, 9.768], [6.599, 3.22, 7.696], [0.977, 0.293, 7.61], [2.572, 4.368, 7.829], [7.892, 2.429, 11.562], [0.058, 10.457, 8.864], [0.399, 6.527, 11.129], [7.432, 8.939, 10.173], [10.41, 6.859, 5.007], [5.36, 8.349, 11.785], [3.802, 6.824, 6.183], [7.776, 2.338, 9.937], [9.294, 2.764, 6.072], [8.107, 4.811, 9.485], [5.089, 1.95, 5.8], [6.395, 7.774, 10.713], [2.638, 4.196, 9.417], [7.906, 3.385, 8.673], [0.716, 3.353, 11.187], [3.947, 0.714, 7.702], [4.2, 1.124, 12.183], [9.305, 6.053, 7.223], [10.296, 1.278, 9.74], [6.349, 5.993, 7.178], [1.761, 5.705, 11.461], [3.603, 2.059, 11.008], [7.565, 9.588, 8.672], [6.233, 4.165, 5.242], [0.586, 7.976, 11.82], [6.339, 5.727, 5.572], [6.504, 0.295, 8.446], [4.975, 0.651, 8.98], [1.343, 9.33, 11.344], [2.498, 0.951, 5.556], [7.126, 8.416, 7.653], [6.422, 2.822, 6.109], [9.533, 4.225, 5.347], [9.587, 5.781, 11.653], [5.602, 7.169, 9.437], [2.156, 1.42, 10.662], [4.646, 10.084, 10.162], [5.906, 7.376, 7.883], [0.27, 0.202, 17.554], [7.025, 0.37, 17.908], [10.346, 1.815, 18.625], [8.818, 6.997, 22.565], [8.863, 8.175, 18.747], [1.814, 8.251, 20.98], [1.734, 4.182, 17.371], [1.817, 0.276, 21.175], [3.567, 9.663, 21.464], [5.317, 8.251, 20.982], [3.714, 0.216, 17.452], [0.07, 5.847, 22.988], [3.567, 3.04, 22.935], [8.817, 5.524, 21.179], [0.067, 8.287, 22.937], [5.315, 3.001, 20.979], [7.063, 3.039, 22.935], [7.066, 8.29, 22.94], [3.568, 0.6, 22.989], [1.93, 9.515, 17.211], [4.823, 6.736, 16.876], [4.82, 5.512, 14.133], [3.567, 4.412, 21.464], [0.067, 9.662, 21.467], [1.428, 2.043, 13.97], [8.978, 4.472, 17.453], [0.068, 3.039, 22.933], [7.066, 0.6, 22.993], [1.817, 3.002, 20.979], [7.121, 6.873, 18.441], [0.036, 4.244, 19.391], [3.568, 5.849, 22.991], [3.646, 9.358, 19.232], [8.816, 8.251, 20.982], [5.319, 0.276, 21.175], [6.774, 9.507, 14.377], [2.399, 1.221, 18.513], [5.316, 5.526, 21.176], [7.528, 1.373, 19.427], [7.066, 9.662, 21.469], [3.645, 6.797, 19.123], [1.818, 6.996, 22.562], [5.352, 7.97, 18.691], [8.296, 9.63, 13.231], [8.603, 2.976, 18.855], [8.816, 0.275, 21.18], [1.055, 1.656, 16.185], [5.318, 1.747, 22.562], [10.067, 0.614, 14.691], [8.817, 1.748, 22.564], [5.316, 6.997, 22.565], [7.065, 5.85, 22.989], [5.184, 3.123, 14.181], [0.156, 5.608, 17.797], [7.675, 2.211, 17.047], [0.068, 0.6, 22.989], [1.818, 1.749, 22.562], [0.088, 7.002, 19.209], [3.545, 3.995, 19.349], [1.925, 8.125, 18.83], [7.066, 4.413, 21.464], [0.187, 9.49, 19.231], [0.068, 4.413, 21.463], [3.154, 4.108, 15.016], [7.067, 9.256, 19.3], [5.26, 1.583, 18.119], [3.469, 5.427, 17.643], [1.82, 5.527, 21.172], [6.016, 2.86, 16.133], [3.563, 8.29, 22.934], [8.816, 3.001, 20.98], [1.634, 2.931, 18.943], [6.392, 0.939, 15.118], [5.139, 10.04, 13.385], [7.807, 5.757, 17.186], [6.651, 7.721, 15.04], [5.258, 3.194, 19.076], [2.494, 2.524, 15.327], [4.896, 3.934, 17.364], [9.53, 0.294, 13.059], [0.527, 0.12, 12.039], [8.868, 9.861, 17.408], [5.729, 6.306, 15.372], [4.33, 4.288, 14.34], [0.619, 1.428, 14.864], [6.872, 4.044, 19.307], [9.382, 1.796, 12.044], [3.349, 3.521, 11.697], [5.474, 1.424, 13.482], [9.202, 6.937, 17.073], [1.837, 6.713, 17.316], [5.436, 9.521, 17.3]]}, "structure_after_r2SCAN": {"cell_angstrom": [10.5, 10.5, 28.0], "elements": "Si O O O O O O O O O Si Si O Si O O O O O Si O O Si Si Si O O Si O O O O O Si Si Si Si O O O Si O Si O O Si O Si O O O O O O O Si Si O O Si O Si Si O O Si O O O O O Si Hf Hf O Hf Hf O O O Hf O Hf O O O O O O O O O O O Hf Hf O O O O O O O O O O O Hf O O O Hf O Hf Hf O Hf O O Hf O Hf Hf O O Hf O O Hf O O Hf Hf O Hf O O O Hf O Hf O O Hf O O Al O Al Al O Al O O Al B B O O O Al O O O", "tags": "01001000000011111010000110011010001111010101011010101011001001100001111011121212221222222221112211222112122112121211121212221112211121211112122111111111111111111111", "positions_angstrom": [[1.001, 0.464, 6.004], [0.934, 9.4, 9.758], [0.733, 9.462, 5.378], [10.414, 1.648, 5.663], [2.879, 9.236, 11.832], [9.079, 9.995, 8.342], [3.467, 5.588, 7.217], [7.79, 6.24, 5.016], [2.524, 7.428, 5.391], [0.857, 7.606, 7.329], [3.625, 1.691, 6.468], [9.263, 5.832, 5.599], [3.795, 1.041, 15.826], [4.456, 9.695, 11.781], [6.895, 1.514, 12.332], [7.847, 3.936, 11.967], [7.16, 6.458, 11.357], [1.061, 4.887, 7.566], [7.365, 4.699, 15.594], [0.24, 6.236, 7.959], [2.949, 3.075, 6.955], [9.174, 3.035, 7.696], [0.988, 7.881, 5.727], [8.182, 5.25, 11.079], [2.128, 4.191, 10.954], [4.939, 6.402, 5.068], [7.831, 2.153, 5.638], [0.584, 1.691, 11.067], [0.224, 6.508, 9.531], [4.55, 7.909, 7.148], [4.702, 2.034, 9.789], [6.599, 3.22, 7.696], [0.977, 0.293, 7.61], [2.572, 4.368, 7.829], [7.931, 2.379, 11.512], [0.061, 10.438, 8.853], [0.42, 6.503, 11.132], [7.449, 8.901, 10.161], [10.41, 6.859, 5.007], [5.403, 8.294, 11.779], [3.802, 6.824, 6.183], [7.783, 2.309, 9.902], [9.294, 2.764, 6.072], [8.127, 4.792, 9.499], [5.089, 1.95, 5.8], [6.426, 7.726, 10.69], [2.67, 4.191, 9.419], [7.906, 3.385, 8.673], [0.764, 3.319, 11.181], [3.947, 0.714, 7.702], [4.251, 1.037, 12.178], [9.305, 6.053, 7.223], [10.342, 1.279, 9.702], [6.349, 5.993, 7.178], [1.764, 5.662, 11.484], [3.648, 2.012, 11.029], [7.565, 9.588, 8.672], [6.233, 4.165, 5.242], [0.604, 7.952, 11.828], [6.339, 5.727, 5.572], [6.504, 0.295, 8.446], [4.974, 0.623, 8.976], [1.36, 9.292, 11.316], [2.498, 0.951, 5.556], [7.126, 8.416, 7.653], [6.422, 2.822, 6.109], [9.533, 4.225, 5.347], [9.587, 5.8, 11.666], [5.596, 7.156, 9.43], [2.204, 1.382, 10.664], [4.666, 10.022, 10.138], [5.906, 7.376, 7.883], [0.716, -0.4, 17.514], [7.365, -0.157, 17.791], [10.732, 1.191, 18.644], [9.258, 6.38, 22.393], [9.298, 7.644, 18.591], [2.254, 7.634, 20.808], [2.156, 3.407, 17.122], [2.257, -0.341, 21.003], [4.006, 9.046, 21.292], [5.756, 7.634, 20.81], [4.089, -0.309, 17.246], [0.51, 5.23, 22.816], [4.006, 2.423, 22.763], [9.257, 4.907, 21.007], [0.507, 7.67, 22.765], [5.755, 2.384, 20.807], [7.502, 2.422, 22.763], [7.506, 7.672, 22.768], [4.008, -0.017, 22.817], [2.313, 8.841, 17.073], [5.308, 6.15, 16.704], [5.098, 5.207, 14.014], [4.007, 3.795, 21.292], [0.507, 9.045, 21.295], [1.447, 2.18, 14.184], [9.317, 3.942, 17.271], [0.507, 2.422, 22.761], [7.506, -0.017, 22.822], [2.257, 2.385, 20.807], [7.574, 6.349, 18.231], [0.486, 3.657, 19.183], [4.007, 5.232, 22.819], [4.087, 8.741, 19.051], [9.256, 7.634, 20.81], [5.758, -0.341, 21.003], [6.889, 9.258, 14.209], [2.642, 0.5, 18.359], [5.756, 4.909, 21.004], [7.9, 0.832, 19.303], [7.506, 9.045, 21.297], [4.113, 6.18, 18.897], [2.258, 6.379, 22.39], [5.755, 7.415, 18.48], [8.309, 9.568, 12.979], [9.03, 2.398, 18.705], [9.256, -0.342, 21.008], [1.141, 1.09, 16.157], [5.757, 1.13, 22.39], [10.037, 0.632, 14.536], [9.256, 1.13, 22.392], [5.756, 6.38, 22.393], [7.505, 5.233, 22.817], [5.447, 2.853, 14.19], [0.577, 5.024, 17.609], [8.111, 1.629, 16.937], [0.507, -0.018, 22.817], [2.258, 1.132, 22.39], [0.531, 6.379, 19.022], [4.006, 3.36, 19.087], [2.39, 7.474, 18.652], [7.505, 3.796, 21.292], [0.607, 8.838, 19.133], [0.508, 3.796, 21.291], [3.576, 3.851, 15.2], [7.454, 8.691, 19.125], [5.527, 0.877, 18.17], [3.966, 4.759, 17.384], [2.259, 4.91, 21.0], [6.84, 2.659, 15.809], [4.003, 7.673, 22.762], [9.256, 2.384, 20.808], [2.026, 2.269, 18.795], [6.638, 0.704, 14.984], [5.167, 9.907, 13.383], [8.291, 5.339, 16.958], [6.937, 7.448, 14.786], [5.728, 2.54, 18.905], [2.61, 2.323, 15.555], [5.591, 3.296, 17.148], [9.533, 0.255, 12.958], [0.58, 0.106, 12.008], [9.286, 9.324, 17.33], [6.15, 5.979, 15.136], [4.644, 4.01, 14.363], [0.642, 1.309, 14.872], [7.312, 3.455, 19.176], [9.424, 1.767, 11.973], [3.389, 3.476, 11.708], [5.563, 1.212, 13.464], [9.703, 6.429, 16.887], [2.309, 5.989, 17.164], [5.826, 8.981, 17.027]]}, "run_times": ["melt and quench of 2 cells with the learned potential PET-MAD, 64 runs (164 atoms): 2,180 to 7,327 s each on 4 vCPUs (AMD EPYC, Intel Xeon).", "r²SCAN relaxation, 128 runs (164 atoms): 112 to 1,046 s each on 16 vCPUs (AMD EPYC, Intel Xeon).", "HSE06 single point, 4 runs (164 atoms): 366 to 703 s each on 16 vCPUs (AMD EPYC)."]}